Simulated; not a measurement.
{"material": "Pd on AlP(001)", "family": "semiconductors under one contact", "design": {"semiconductor": "AlP", "face": "(001)", "contact": "Pd"}, "name": "Pd on AlP(001)", "semiconductor": "AlP", "semiconductor_face": "(001)", "contact": "Pd", "contact_structure": "fcc", "contact_space_group": "Fm-3m", "spin": "none, so any magnetic order is left out", "terminating_element": null, "segregated_element": null, "method": "Periodic cells of alternating semiconductor and contact, each with two interfaces and its own orientation of the contact, which takes the strain. The learned potential PET-MAD chose each cell's endings and arrangement. Our DFT code then relaxed all but the semiconductor's middle in r²SCAN (PAW, 480 eV). A barrier joins r²SCAN's Fermi level to the bulk's HSE06 band edges through the electrostatic potential in that middle, with spin–orbit coupling in the valence edge. It and the interface energy are means of the cell's two interfaces. The interface energy is against the bulk semiconductor and the strained contact, whose strain energy is the learned potential's, at the chemical potentials given, which are in the middle of any range that is left free, and against the pure element for any added atoms. That with no reservoir has each cell at the potentials that favour it least, of those that the two crystals allow. A relaxation has settled once its forces are under 0.12 eV/Å and the next step promises under 0.03 eV, or once they are under 0.35 eV/Å and two steps have gained under 0.03 eV.", "check_against_measurements": {"summary": "The calculated electron barriers were compared with 84 published values, for cleanly laid metals and a few silicides on 16 semiconductors, and their difference between two semiconductors under one contact was 0.42 eV off (root mean square), or 0.38 eV without two partly finished cases. Diamond, SiC, GaN and ZnO were then set aside, as their barriers had been 0.6 to 1.2 eV off in separate checks of changing the contact, and on the other eleven it was 0.30 eV off, against 0.58 eV for predicting none, with barriers that were 0.16 eV too low on average, and nearly 0.4 eV on ZnS, ZnTe and CdTe. The difference between two contacts on one III–V crystal was worse than predicting none, and so was that between two nitrides or other such compounds on Si or Ge. On Ge, counting a later comparison, six of the seven contacts that were calculated under 0.35 eV measure 0.49 to 0.60. The ordered alloys, InAs, GaSb, AlSb, AlP, BP, BAs, BeTe, CdSe, the polar faces of CdS, compound contacts on any of these but Si and Ge, hole barriers, interface energies and the effect of changing the face are unchecked.", "properties": {"electron barrier": {"bar": "missed, with an error in a change of 0.42 eV, against a bar of 0.40 and 1.50 for predicting no change, once two partly finished cases are counted", "least_change_taken_as_resolved": "0.45 eV"}}, "failed": {"a barrier's change between two contacts on one III–V crystal": "an error in a change of 0.22 eV, against a bar of 0.40 and 0.17 for predicting no change", "a barrier's change between two nitrides or other such compounds on Si or Ge": "an error in a change of 0.36 eV, against a bar of 0.40 and 0.26 for predicting no change"}}, "notes": ["every interface is clean and at 0 K; the search lets the outer 3 to 4 Å of each crystal mix, which for a reactive metal can take up most or all of the contact, as that may be only 11 Å thick", "the search is short and can miss the lowest arrangement, and the barriers have no image lowering or band bending", "the k-mesh is shifted to leave out the zone's centre, so states at a band's very edge aren't sampled; a negative barrier means that the Fermi level lies in the band, and its size is rough", "VASP supplied the band edges' small steps from the k-mesh to the true extrema, and the spin–orbit shift"], "caution": "Some of these results are doubtful; see the notes after them.", "electron_barrier_eV": 0.87, "hole_barrier_eV": 1.39, "hse06_band_gap_eV": 2.26, "interface_energy_J_per_m2": -1.43, "interface_energy_with_no_reservoir_J_per_m2": -0.98, "values_are": "means over the cells", "cells_without_a_result": 0, "barrier_standard_error_eV": 0.08, "barrier_standard_error_is": "from the difference between a cell's two interfaces", "chemical_potentials_against_the_elements_eV": {"Al": -0.75, "P": -0.75, "Pd": 0.0}, "cells": [{"contact_face": "(100)", "contact_strains_percent": [-1.0, -1.0], "area_angstrom2": 74.9, "formula": "Al50P43Pd70", "electron_barrier_eV": 0.87, "hole_barrier_eV": 1.39, "interface_energy_J_per_m2": -1.27, "rough_electron_barriers_at_the_semiconductors_upper_and_lower_faces_from_the_field_in_its_middle_eV": [1.03, 0.72], "depth_of_the_deepest_atom_whose_bonding_differs_from_the_bulks_angstrom": 4.1, "k_mesh": [4, 4, 1], "largest_force_eV_per_angstrom": 0.057, "relaxation_settled": true, "thickest_mixed_layer_angstrom": 4.7, "contact_atoms": 70, "contact_atoms_over_3.6_angstrom_from_the_semiconductors": 22, "structure_from_the_learned_potential": {"lattice_angstrom": [[3.869, 7.738, 0.0], [-7.738, 3.869, 0.0], [2.155, 3.481, 38.045]], "species": ["Al", "Pd", "Pd", "Pd", "Pd", "Pd", "Pd", "Pd", "Pd", "Pd", "Al", "Al", "Al", "Pd", "Al", "P", "Pd", "Pd", "Pd", "Pd", "Pd", "Pd", "P", "P", "P", "Pd", "Pd", "Pd", "Al", "Al", "Al", "Al", "Al", "P", "P", "P", "P", "P", "Al", "Al", "Al", "Al", "Al", "P", "P", "P", "P", "P", "Al", "Al", "Al", "Al", "Al", "P", "P", "P", "P", "P", "Al", "Al", "Al", "Al", "Al", "P", "P", "P", "P", "P", "Al", "Al", "Al", "Al", "Al", "P", "P", "P", "P", "P", "Al", "Al", "Al", "Al", "Al", "P", "P", "P", "P", "P", "Al", "Al", "Al", "Al", "Al", "P", "P", "P", "P", "P", "Al", "Al", "Al", "Al", "Al", "P", "Pd", "P", "P", "P", "Pd", "Pd", "Pd", "Pd", "Pd", "Pd", "Pd", "Pd", "Pd", "Pd", "Al", "Al", "Al", "Al", "Al", "Pd", "Pd", "Pd", "Pd", "Pd", "Pd", "Pd", "Pd", "Pd", "Pd", "Pd", "Pd", "Pd", "Pd", "Pd", "Pd", "Pd", "Pd", "Pd", "Pd", "Pd", "Pd", "Pd", "Pd", "Pd", "Pd", "Pd", "Pd", "Pd", "Pd", "Pd", "Pd", "Pd", "Pd", "Pd", "Pd", "Pd", "Pd", "Pd", "Pd"], "cartesian_positions_angstrom": [[-5.036, 9.492, -14.367], [2.915, 8.228, -14.318], [-2.458, 9.113, -14.144], [-5.892, 4.068, -14.127], [-0.516, 3.222, -14.144], [-2.69, 6.415, -14.117], [0.28, 8.742, -14.082], [-3.164, 3.666, -14.109], [-5.527, 7.0, -13.917], [0.122, 5.94, -13.747], [-4.263, 5.257, -12.692], [0.386, 1.413, -12.577], [-1.245, 7.798, -12.434], [-3.735, 10.556, -12.275], [1.622, 7.766, -12.246], [-0.089, 4.088, -12.112], [-3.59, 7.729, -11.716], [-1.989, 2.528, -11.782], [-1.89, 5.447, -11.555], [1.7, 5.404, -11.475], [-6.077, 6.599, -11.108], [-5.312, 3.894, -10.94], [-3.971, 1.955, -10.502], [-3.958, 5.807, -10.242], [-3.852, 9.569, -10.226], [-0.292, 0.745, -10.176], [-0.029, 7.267, -10.242], [-0.366, 3.95, -9.688], [-2.091, 2.032, -9.044], [-1.893, 9.686, -8.902], [1.815, 5.74, -8.954], [-1.925, 5.825, -8.962], [-6.103, 5.773, -8.812], [1.935, 7.765, -7.656], [-1.919, 3.884, -7.542], [1.914, 3.867, -7.481], [-1.904, 7.735, -7.553], [-5.83, 3.848, -7.474], [0.031, 7.74, -6.179], [-3.882, 3.878, -6.145], [-3.848, 7.737, -6.155], [-0.05, -0.008, -6.156], [-0.011, 3.869, -6.125], [0.0, 9.673, -4.788], [-3.869, 5.804, -4.788], [-3.869, 9.673, -4.788], [0.0, 1.935, -4.788], [0.0, 5.804, -4.788], [1.935, 5.804, -3.42], [-1.935, 1.935, -3.42], [-1.935, 5.804, -3.42], [-1.935, 9.673, -3.42], [-5.804, 5.804, -3.42], [1.935, 7.738, -2.052], [-1.935, 3.869, -2.052], [-1.935, 7.738, -2.052], [-5.804, 3.869, -2.052], [1.935, 3.869, -2.052], [-3.869, 7.738, -0.684], [0.0, 0.0, -0.684], [0.0, 3.869, -0.684], [0.0, 7.738, -0.684], [-3.869, 3.869, -0.684], [-3.869, 9.673, 0.684], [0.0, 1.935, 0.684], [0.0, 5.804, 0.684], [-3.869, 1.935, 0.684], [-3.869, 5.804, 0.684], [-1.935, 5.804, 2.052], [-1.935, 9.673, 2.052], [-5.804, 5.804, 2.052], [1.935, 5.804, 2.052], [-1.935, 1.935, 2.052], [-1.935, 7.738, 3.42], [-5.804, 3.869, 3.42], [1.935, 3.869, 3.42], [1.935, 7.738, 3.42], [-1.935, 3.869, 3.42], [0.0, 3.869, 4.788], [0.0, 7.738, 4.788], [-3.869, 3.869, 4.788], [-3.869, 7.738, 4.788], [0.0, 0.0, 4.788], [0.001, 5.81, 6.17], [-3.885, 1.934, 6.163], [-3.862, 5.796, 6.159], [-3.87, 9.673, 6.157], [0.006, 1.936, 6.156], [-1.939, 1.928, 7.506], [1.942, 5.787, 7.53], [-1.934, 5.798, 7.537], [-5.79, 5.779, 7.528], [-1.95, 9.71, 7.543], [-5.805, 7.715, 8.879], [2.017, 7.744, 8.894], [-1.929, 7.761, 8.902], [-1.952, 3.842, 8.907], [-5.855, 3.879, 8.964], [0.07, 7.724, 10.16], [-3.86, 7.782, 10.274], [-0.018, 3.556, 10.317], [-3.879, 3.916, 10.321], [-0.068, 0.2, 10.478], [0.203, 5.685, 11.468], [-6.546, 5.737, 11.799], [-4.104, 5.944, 11.783], [0.119, 9.572, 11.823], [-3.872, 9.794, 11.892], [-1.427, 2.059, 11.912], [-1.99, 4.904, 11.981], [2.072, 4.442, 12.06], [-5.63, 3.181, 12.084], [-0.943, 7.499, 12.457], [3.5, 7.741, 13.578], [-3.17, 3.202, 13.798], [-2.565, 9.004, 13.824], [0.147, 5.373, 13.83], [-5.066, 6.377, 13.932], [-0.2, 2.804, 14.032], [-2.554, 6.016, 14.195], [0.591, 8.342, 14.229], [-4.989, 9.108, 14.345], [-5.649, 3.734, 14.458], [-1.755, 1.72, 15.79], [-1.043, 7.156, 15.771], [-1.421, 4.39, 15.83], [-6.847, 5.258, 15.891], [1.654, 6.789, 15.854], [1.284, 4.015, 15.917], [-0.662, 9.817, 15.938], [-3.702, 7.58, 15.956], [-4.061, 4.83, 15.963], [-3.406, 10.312, 16.027], [-2.946, 3.258, 17.899], [0.515, 8.296, 17.913], [0.115, 5.608, 17.874], [-0.27, 2.9, 17.938], [-5.665, 3.688, 17.954], [-2.177, 8.704, 17.929], [-2.542, 5.997, 17.927], [3.196, 7.956, 17.931], [-4.929, 9.098, 17.953], [-5.278, 6.386, 17.932], [-0.638, 9.864, 19.93], [-1.024, 7.17, 19.923], [-1.426, 4.446, 19.898], [-1.829, 1.727, 19.922], [-3.346, 10.256, 19.929], [-3.723, 7.554, 19.91], [-4.115, 4.827, 19.915], [1.673, 6.769, 19.921], [1.279, 4.06, 19.914], [-6.851, 5.212, 19.915], [-2.183, 8.722, 21.964], [-2.573, 6.006, 21.902], [-2.95, 3.302, 21.933], [0.543, 8.342, 21.936], [-4.872, 9.108, 21.894], [-5.289, 6.358, 21.857], [-5.695, 3.659, 21.934], [0.111, 5.604, 21.864], [-0.327, 2.834, 21.898], [3.222, 7.935, 21.967]]}, "structure_relaxed_in_r2scan": {"lattice_angstrom": [[3.869, 7.738, 0.0], [-7.738, 3.869, 0.0], [2.165, 3.451, 38.083]], "species": ["Al", "Pd", "Pd", "Pd", "Pd", "Pd", "Pd", "Pd", "Pd", "Pd", "Al", "Al", "Al", "Pd", "Al", "P", "Pd", "Pd", "Pd", "Pd", "Pd", "Pd", "P", "P", "P", "Pd", "Pd", "Pd", "Al", "Al", "Al", "Al", "Al", "P", "P", "P", "P", "P", "Al", "Al", "Al", "Al", "Al", "P", "P", "P", "P", "P", "Al", "Al", "Al", "Al", "Al", "P", "P", "P", "P", "P", "Al", "Al", "Al", "Al", "Al", "P", "P", "P", "P", "P", "Al", "Al", "Al", "Al", "Al", "P", "P", "P", "P", "P", "Al", "Al", "Al", "Al", "Al", "P", "P", "P", "P", "P", "Al", "Al", "Al", "Al", "Al", "P", "P", "P", "P", "P", "Al", "Al", "Al", "Al", "Al", "P", "Pd", "P", "P", "P", "Pd", "Pd", "Pd", "Pd", "Pd", "Pd", "Pd", "Pd", "Pd", "Pd", "Al", "Al", "Al", "Al", "Al", "Pd", "Pd", "Pd", "Pd", "Pd", "Pd", "Pd", "Pd", "Pd", "Pd", "Pd", "Pd", "Pd", "Pd", "Pd", "Pd", "Pd", "Pd", "Pd", "Pd", "Pd", "Pd", "Pd", "Pd", "Pd", "Pd", "Pd", "Pd", "Pd", "Pd", "Pd", "Pd", "Pd", "Pd", "Pd", "Pd", "Pd", "Pd", "Pd", "Pd"], "cartesian_positions_angstrom": [[-5.045, 9.531, -14.42], [2.908, 8.247, -14.339], [-2.471, 9.138, -14.15], [-5.904, 4.077, -14.134], [-0.536, 3.248, -14.139], [-2.706, 6.445, -14.131], [0.276, 8.775, -14.105], [-3.179, 3.693, -14.08], [-5.547, 7.031, -13.939], [0.117, 5.961, -13.775], [-4.3, 5.312, -12.722], [0.382, 1.433, -12.613], [-1.248, 7.791, -12.492], [-3.758, 10.592, -12.265], [1.597, 7.746, -12.308], [-0.092, 4.108, -12.124], [-3.568, 7.753, -11.683], [-2.022, 2.498, -11.787], [-1.93, 5.432, -11.59], [1.696, 5.412, -11.49], [-6.057, 6.596, -11.126], [-5.258, 3.854, -10.949], [-3.922, 1.888, -10.448], [-3.942, 5.8, -10.235], [-3.856, 9.605, -10.196], [-0.214, 0.818, -10.179], [-0.085, 7.228, -10.292], [-0.385, 3.97, -9.719], [-2.036, 2.01, -8.997], [-1.894, 9.689, -8.896], [1.804, 5.734, -8.962], [-1.937, 5.83, -8.958], [-6.063, 5.766, -8.812], [1.933, 7.744, -7.627], [-1.9, 3.893, -7.538], [1.916, 3.855, -7.49], [-1.908, 7.739, -7.548], [-5.815, 3.844, -7.471], [0.025, 7.741, -6.177], [-3.865, 3.878, -6.151], [-3.854, 7.735, -6.161], [-0.038, -0.013, -6.161], [0.002, 3.869, -6.125], [0.0, 9.673, -4.788], [-3.869, 5.804, -4.788], [-3.869, 9.673, -4.788], [0.0, 1.935, -4.788], [0.0, 5.804, -4.788], [1.935, 5.804, -3.42], [-1.935, 1.935, -3.42], [-1.935, 5.804, -3.42], [-1.935, 9.673, -3.42], [-5.804, 5.804, -3.42], [1.935, 7.738, -2.052], [-1.935, 3.869, -2.052], [-1.935, 7.738, -2.052], [-5.804, 3.869, -2.052], [1.935, 3.869, -2.052], [-3.869, 7.738, -0.684], [0.0, 0.0, -0.684], [0.0, 3.869, -0.684], [0.0, 7.738, -0.684], [-3.869, 3.869, -0.684], [-3.869, 9.673, 0.684], [0.0, 1.935, 0.684], [0.0, 5.804, 0.684], [-3.869, 1.935, 0.684], [-3.869, 5.804, 0.684], [-1.935, 5.804, 2.052], [-1.935, 9.673, 2.052], [-5.804, 5.804, 2.052], [1.935, 5.804, 2.052], [-1.935, 1.935, 2.052], [-1.935, 7.738, 3.42], [-5.804, 3.869, 3.42], [1.935, 3.869, 3.42], [1.935, 7.738, 3.42], [-1.935, 3.869, 3.42], [0.0, 3.869, 4.788], [0.0, 7.738, 4.788], [-3.869, 3.869, 4.788], [-3.869, 7.738, 4.788], [0.0, 0.0, 4.788], [0.005, 5.809, 6.164], [-3.887, 1.932, 6.154], [-3.853, 5.798, 6.147], [-3.868, 9.671, 6.151], [0.002, 1.936, 6.146], [-1.946, 1.929, 7.501], [1.945, 5.786, 7.532], [-1.929, 5.797, 7.535], [-5.787, 5.782, 7.508], [-1.95, 9.706, 7.54], [-5.79, 7.706, 8.862], [2.014, 7.745, 8.887], [-1.918, 7.753, 8.902], [-1.94, 3.842, 8.892], [-5.85, 3.889, 8.926], [0.076, 7.717, 10.178], [-3.844, 7.784, 10.276], [-0.001, 3.571, 10.302], [-3.874, 3.921, 10.292], [-0.059, 0.234, 10.467], [0.217, 5.651, 11.468], [-6.599, 5.787, 11.848], [-4.173, 5.915, 11.764], [0.103, 9.58, 11.795], [-3.811, 9.806, 11.8], [-1.453, 2.091, 11.89], [-2.024, 4.971, 11.995], [2.129, 4.478, 12.079], [-5.604, 3.252, 12.043], [-0.891, 7.511, 12.486], [3.5, 7.685, 13.544], [-3.154, 3.192, 13.799], [-2.567, 9.027, 13.79], [0.138, 5.33, 13.831], [-5.071, 6.374, 13.946], [-0.218, 2.781, 14.058], [-2.566, 5.987, 14.23], [0.593, 8.374, 14.254], [-4.979, 9.086, 14.389], [-5.651, 3.723, 14.458], [-1.752, 1.719, 15.797], [-1.04, 7.154, 15.744], [-1.423, 4.38, 15.84], [-6.848, 5.249, 15.885], [1.65, 6.792, 15.837], [1.272, 4.016, 15.935], [-0.668, 9.814, 15.925], [-3.701, 7.575, 15.961], [-4.071, 4.822, 15.971], [-3.408, 10.312, 16.022], [-2.948, 3.249, 17.899], [0.516, 8.288, 17.908], [0.113, 5.616, 17.87], [-0.268, 2.901, 17.947], [-5.672, 3.682, 17.954], [-2.165, 8.694, 17.927], [-2.544, 5.992, 17.929], [3.191, 7.965, 17.929], [-4.924, 9.105, 17.95], [-5.282, 6.384, 17.936], [-0.642, 9.857, 19.948], [-1.019, 7.179, 19.944], [-1.42, 4.457, 19.914], [-1.836, 1.727, 19.927], [-3.345, 10.254, 19.93], [-3.717, 7.549, 19.92], [-4.11, 4.812, 19.924], [1.672, 6.77, 19.936], [1.286, 4.069, 19.931], [-6.847, 5.213, 19.931], [-2.182, 8.721, 22.001], [-2.577, 6.002, 21.933], [-2.951, 3.285, 21.961], [0.546, 8.337, 21.967], [-4.867, 9.118, 21.921], [-5.273, 6.368, 21.871], [-5.694, 3.655, 21.951], [0.108, 5.614, 21.898], [-0.329, 2.84, 21.903], [3.218, 7.938, 21.982]]}}, {"contact_face": "(110)", "contact_strains_percent": [5.0, -1.0], "area_angstrom2": 44.9, "formula": "Al31P26Pd40", "electron_barrier_eV": 0.85, "hole_barrier_eV": 1.41, "interface_energy_J_per_m2": -1.4, "depth_of_the_deepest_atom_whose_bonding_differs_from_the_bulks_angstrom": 4.1, "k_mesh": [6, 4, 1], "largest_force_eV_per_angstrom": 0.055, "relaxation_settled": true, "thickest_mixed_layer_angstrom": 4.7, "contact_atoms": 40, "contact_atoms_over_3.6_angstrom_from_the_semiconductors": 11, "structure_from_the_learned_potential": {"lattice_angstrom": [[3.869, 3.869, 0.0], [-7.738, 3.869, 0.0], [-3.384, 1.644, 37.899]], "species": ["Pd", "Pd", "Pd", "Pd", "Al", "Pd", "Pd", "Pd", "Al", "Al", "Pd", "Pd", "P", "Pd", "Pd", "P", "Pd", "Al", "Al", "Al", "P", "P", "P", "Al", "Al", "Al", "P", "P", "P", "Al", "Al", "Al", "P", "P", "P", "Al", "Al", "Al", "P", "P", "P", "Al", "Al", "Al", "P", "P", "P", "Al", "Al", "Al", "P", "P", "P", "Al", "Al", "Al", "P", "P", "P", "Al", "Al", "Al", "Pd", "P", "P", "Pd", "Pd", "Pd", "P", "Al", "Pd", "Pd", "Al", "Pd", "Pd", "Al", "Al", "Pd", "Pd", "Pd", "Pd", "Pd", "Pd", "Pd", "Pd", "Pd", "Pd", "Pd", "Pd", "Pd", "Pd", "Pd", "Pd", "Pd", "Pd", "Pd", "Pd"], "cartesian_positions_angstrom": [[-1.38, 1.312, -14.485], [0.578, 3.216, -14.417], [-2.292, 6.038, -14.365], [-4.21, 4.069, -14.394], [0.12, 5.558, -13.452], [-4.732, 6.64, -13.26], [-6.585, 4.619, -12.996], [-1.804, 3.625, -12.947], [-1.22, 1.226, -12.072], [-3.901, 4.698, -12.005], [0.781, 3.133, -11.6], [-1.498, 6.364, -11.654], [0.375, 5.358, -10.703], [-4.128, 6.893, -10.612], [-1.47, 3.942, -10.176], [-0.01, 1.517, -10.005], [-4.171, 4.107, -9.623], [-2.373, 6.035, -9.111], [-5.713, 5.93, -8.958], [-2.031, 1.857, -8.801], [-1.954, 3.958, -7.629], [-5.764, 3.902, -7.54], [1.881, 3.842, -7.429], [-3.855, 3.862, -6.176], [0.006, 0.009, -6.156], [-0.066, 3.87, -6.144], [-3.869, 5.804, -4.788], [0.0, 1.935, -4.788], [0.0, 5.804, -4.788], [-1.935, 1.935, -3.42], [-1.935, 5.804, -3.42], [-5.804, 5.804, -3.42], [-1.935, 3.869, -2.052], [-5.804, 3.869, -2.052], [1.935, 3.869, -2.052], [0.0, 0.0, -0.684], [0.0, 3.869, -0.684], [-3.869, 3.869, -0.684], [0.0, 1.935, 0.684], [0.0, 5.804, 0.684], [-3.869, 5.804, 0.684], [-1.935, 5.804, 2.052], [1.935, 1.935, 2.052], [-1.935, 1.935, 2.052], [-5.804, 3.869, 3.42], [1.935, 3.869, 3.42], [-1.935, 3.869, 3.42], [0.0, 3.869, 4.788], [-3.869, 3.869, 4.788], [0.0, 0.0, 4.788], [-0.015, 5.801, 6.158], [-3.865, 5.792, 6.166], [0.011, 1.947, 6.161], [-1.941, 1.953, 7.503], [-5.793, 5.801, 7.534], [-1.934, 5.797, 7.541], [-5.844, 3.861, 8.892], [2.028, 3.908, 8.889], [-1.926, 3.844, 8.943], [-3.934, 3.898, 10.249], [0.142, 3.764, 10.284], [0.075, 0.107, 10.427], [-1.575, 2.002, 10.847], [-0.258, 5.752, 11.554], [-4.269, 5.804, 11.635], [1.001, 2.044, 12.019], [-2.208, 5.56, 12.915], [2.839, 4.146, 12.992], [-0.972, 2.655, 13.142], [-3.309, 3.275, 13.31], [0.23, 4.564, 13.825], [-4.676, 5.448, 14.004], [-6.621, 3.789, 14.158], [0.151, 1.979, 15.083], [-4.655, 2.897, 15.289], [2.056, 3.794, 15.528], [-2.685, 4.885, 15.605], [-2.254, 2.378, 16.489], [-3.331, 7.224, 16.519], [-0.363, 4.34, 16.579], [-5.25, 5.292, 16.647], [0.086, 1.928, 17.95], [-2.818, 4.8, 18.019], [2.041, 3.848, 17.994], [-4.717, 2.851, 17.996], [-0.382, 4.32, 19.326], [-3.282, 7.24, 19.299], [-2.307, 2.381, 19.355], [-5.227, 5.294, 19.374], [-4.729, 2.873, 20.682], [0.101, 1.912, 20.694], [-2.808, 4.799, 20.744], [2.034, 3.841, 20.744], [-5.219, 5.318, 22.095], [-0.387, 4.332, 22.004], [-3.287, 7.239, 22.006], [-2.288, 2.37, 22.119]]}, "structure_relaxed_in_r2scan": {"lattice_angstrom": [[3.869, 3.869, 0.0], [-7.738, 3.869, 0.0], [-3.391, 1.659, 37.891]], "species": ["Pd", "Pd", "Pd", "Pd", "Al", "Pd", "Pd", "Pd", "Al", "Al", "Pd", "Pd", "P", "Pd", "Pd", "P", "Pd", "Al", "Al", "Al", "P", "P", "P", "Al", "Al", "Al", "P", "P", "P", "Al", "Al", "Al", "P", "P", "P", "Al", "Al", "Al", "P", "P", "P", "Al", "Al", "Al", "P", "P", "P", "Al", "Al", "Al", "P", "P", "P", "Al", "Al", "Al", "P", "P", "P", "Al", "Al", "Al", "Pd", "P", "P", "Pd", "Pd", "Pd", "P", "Al", "Pd", "Pd", "Al", "Pd", "Pd", "Al", "Al", "Pd", "Pd", "Pd", "Pd", "Pd", "Pd", "Pd", "Pd", "Pd", "Pd", "Pd", "Pd", "Pd", "Pd", "Pd", "Pd", "Pd", "Pd", "Pd", "Pd"], "cartesian_positions_angstrom": [[-1.369, 1.306, -14.486], [0.586, 3.212, -14.412], [-2.29, 6.025, -14.365], [-4.21, 4.057, -14.383], [0.132, 5.546, -13.458], [-4.725, 6.633, -13.258], [-6.587, 4.629, -12.996], [-1.79, 3.614, -12.922], [-1.208, 1.208, -12.082], [-3.878, 4.698, -12.02], [0.774, 3.175, -11.605], [-1.517, 6.341, -11.678], [0.399, 5.428, -10.686], [-4.148, 6.869, -10.607], [-1.426, 3.985, -10.137], [0.003, 1.523, -10.006], [-4.149, 4.041, -9.646], [-2.392, 6.021, -9.104], [-5.696, 5.908, -8.947], [-1.998, 1.869, -8.785], [-1.955, 3.959, -7.61], [-5.766, 3.894, -7.548], [1.88, 3.842, -7.432], [-3.857, 3.862, -6.173], [0.005, 0.011, -6.162], [-0.061, 3.87, -6.146], [-3.869, 5.804, -4.788], [0.0, 1.935, -4.788], [0.0, 5.804, -4.788], [-1.935, 1.935, -3.42], [-1.935, 5.804, -3.42], [-5.804, 5.804, -3.42], [-1.935, 3.869, -2.052], [-5.804, 3.869, -2.052], [1.935, 3.869, -2.052], [0.0, 0.0, -0.684], [0.0, 3.869, -0.684], [-3.869, 3.869, -0.684], [0.0, 1.935, 0.684], [0.0, 5.804, 0.684], [-3.869, 5.804, 0.684], [-1.935, 5.804, 2.052], [1.935, 1.935, 2.052], [-1.935, 1.935, 2.052], [-5.804, 3.869, 3.42], [1.935, 3.869, 3.42], [-1.935, 3.869, 3.42], [0.0, 3.869, 4.788], [-3.869, 3.869, 4.788], [0.0, 0.0, 4.788], [-0.01, 5.8, 6.153], [-3.866, 5.793, 6.16], [0.01, 1.946, 6.164], [-1.944, 1.943, 7.51], [-5.788, 5.805, 7.542], [-1.935, 5.782, 7.535], [-5.843, 3.847, 8.871], [2.035, 3.904, 8.903], [-1.917, 3.839, 8.94], [-3.931, 3.895, 10.223], [0.145, 3.73, 10.293], [0.116, 0.111, 10.443], [-1.537, 1.983, 10.884], [-0.209, 5.745, 11.538], [-4.313, 5.792, 11.605], [1.009, 2.029, 12.076], [-2.194, 5.597, 12.88], [2.835, 4.131, 13.016], [-1.002, 2.651, 13.167], [-3.303, 3.295, 13.332], [0.218, 4.59, 13.807], [-4.649, 5.429, 13.978], [-6.617, 3.809, 14.179], [0.122, 1.992, 15.093], [-4.665, 2.886, 15.287], [2.035, 3.804, 15.53], [-2.712, 4.885, 15.624], [-2.267, 2.391, 16.515], [-3.341, 7.22, 16.526], [-0.368, 4.343, 16.572], [-5.26, 5.292, 16.63], [0.088, 1.927, 17.944], [-2.812, 4.814, 18.023], [2.039, 3.853, 17.984], [-4.718, 2.867, 17.988], [-0.381, 4.317, 19.319], [-3.28, 7.248, 19.297], [-2.316, 2.388, 19.352], [-5.228, 5.306, 19.365], [-4.737, 2.875, 20.684], [0.102, 1.915, 20.69], [-2.819, 4.812, 20.743], [2.038, 3.842, 20.734], [-5.228, 5.325, 22.105], [-0.386, 4.331, 22.006], [-3.295, 7.248, 22.003], [-2.293, 2.376, 22.108]]}}, {"contact_face": "(110)", "contact_strains_percent": [-1.0, -6.7], "area_angstrom2": 59.9, "formula": "Al41P36Pd54", "electron_barrier_eV": 0.85, "hole_barrier_eV": 1.41, "interface_energy_J_per_m2": -1.74, "rough_electron_barriers_at_the_semiconductors_upper_and_lower_faces_from_the_field_in_its_middle_eV": [0.98, 0.72], "depth_of_the_deepest_atom_whose_bonding_differs_from_the_bulks_angstrom": 4.1, "k_mesh": [4, 4, 1], "largest_force_eV_per_angstrom": 0.109, "relaxation_settled": true, "thickest_mixed_layer_angstrom": 4.7, "contact_atoms": 54, "contact_atoms_over_3.6_angstrom_from_the_semiconductors": 8, "structure_from_the_learned_potential": {"lattice_angstrom": [[7.738, 0.0, 0.0], [0.0, 7.738, 0.0], [0.466, 0.074, 37.927]], "species": ["Pd", "Pd", "Pd", "Pd", "Al", "Al", "Pd", "Pd", "Al", "Al", "Pd", "Pd", "Pd", "Pd", "Pd", "Pd", "P", "Pd", "Pd", "Pd", "P", "P", "P", "Pd", "Pd", "Al", "Al", "Al", "Al", "P", "P", "P", "P", "Al", "Al", "Al", "Al", "P", "P", "P", "P", "Al", "Al", "Al", "Al", "P", "P", "P", "P", "Al", "Al", "Al", "Al", "P", "P", "P", "P", "Al", "Al", "Al", "Al", "P", "P", "P", "P", "Al", "Al", "Al", "Al", "P", "P", "P", "P", "Al", "Al", "Al", "Al", "P", "P", "P", "P", "Al", "Al", "Al", "Al", "Pd", "P", "P", "P", "P", "Pd", "Pd", "Pd", "Pd", "Al", "Pd", "Pd", "Pd", "Pd", "Al", "Al", "Pd", "Al", "Pd", "Pd", "Pd", "Al", "Pd", "Pd", "Pd", "Pd", "Pd", "Pd", "Pd", "Pd", "Pd", "Pd", "Pd", "Pd", "Pd", "Pd", "Pd", "Pd", "Pd", "Pd", "Pd", "Pd", "Pd", "Pd", "Pd", "Pd"], "cartesian_positions_angstrom": [[7.362, 7.452, -15.087], [7.138, 4.559, -15.001], [3.321, 1.879, -14.922], [3.323, 6.788, -14.926], [5.793, 1.914, -14.342], [1.872, 4.549, -14.313], [0.595, 2.238, -14.24], [4.423, 4.28, -14.122], [5.549, 6.509, -13.883], [1.681, 0.164, -13.54], [0.214, 5.914, -12.779], [4.091, 0.437, -12.543], [6.89, 0.684, -12.424], [6.603, 3.447, -12.39], [2.625, 2.731, -12.356], [2.862, 5.683, -12.149], [4.486, 4.005, -11.814], [5.529, 6.033, -11.34], [1.424, 0.225, -10.981], [1.0, 4.068, -10.723], [7.525, 2.053, -10.568], [3.776, 1.629, -10.444], [-0.039, 6.138, -10.437], [3.678, 4.14, -9.656], [3.72, 7.077, -9.605], [5.732, 1.905, -9.034], [1.826, 1.986, -9.05], [1.796, 5.781, -8.89], [5.763, 5.825, -8.841], [5.822, 3.829, -7.577], [1.954, 3.84, -7.513], [1.913, 0.052, -7.557], [5.784, 0.043, -7.519], [3.902, 3.865, -6.148], [3.842, 0.009, -6.155], [-0.006, 3.86, -6.146], [-0.007, 0.003, -6.154], [3.869, 5.804, -4.788], [3.869, 1.935, -4.788], [0.0, 5.804, -4.788], [0.0, 1.935, -4.788], [5.804, 1.935, -3.42], [5.804, 5.804, -3.42], [1.935, 1.935, -3.42], [1.935, 5.804, -3.42], [5.804, 3.869, -2.052], [5.804, 0.0, -2.052], [1.935, 3.869, -2.052], [1.935, 0.0, -2.052], [0.0, 0.0, -0.684], [0.0, 3.869, -0.684], [3.869, 0.0, -0.684], [3.869, 3.869, -0.684], [0.0, 1.935, 0.684], [0.0, 5.804, 0.684], [3.869, 1.935, 0.684], [3.869, 5.804, 0.684], [1.935, 5.804, 2.052], [1.935, 1.935, 2.052], [5.804, 5.804, 2.052], [5.804, 1.935, 2.052], [1.935, 0.0, 3.42], [1.935, 3.869, 3.42], [5.804, 0.0, 3.42], [5.804, 3.869, 3.42], [3.869, 3.869, 4.788], [3.869, 0.0, 4.788], [7.738, 3.869, 4.788], [7.738, 0.0, 4.788], [3.889, 5.805, 6.159], [3.891, 1.933, 6.165], [7.718, 5.805, 6.159], [7.717, 1.933, 6.165], [1.935, 5.771, 7.48], [1.935, 1.966, 7.484], [5.804, 5.804, 7.57], [5.804, 1.912, 7.585], [1.934, 7.733, 8.807], [1.936, 3.87, 8.875], [5.803, 3.875, 8.933], [5.805, 7.717, 8.984], [7.747, 3.882, 10.292], [3.706, 7.69, 10.309], [3.862, 3.881, 10.294], [0.164, 7.692, 10.312], [5.801, 0.381, 11.509], [7.724, 1.985, 11.699], [3.877, 1.981, 11.699], [3.744, 5.794, 11.801], [0.118, 5.794, 11.8], [1.931, 4.18, 12.162], [5.8, 5.506, 12.773], [1.93, 1.422, 12.824], [5.799, 2.721, 12.983], [1.93, 6.607, 13.391], [4.163, 7.64, 13.681], [7.437, 7.642, 13.683], [0.199, 4.927, 14.345], [3.663, 4.928, 14.347], [3.832, 2.261, 14.559], [0.028, 2.259, 14.564], [1.934, 0.52, 15.444], [5.798, 6.076, 15.476], [5.797, 3.566, 15.628], [5.797, 0.88, 15.611], [1.931, 3.296, 15.705], [1.935, 5.826, 16.089], [7.664, 7.159, 16.92], [3.932, 7.159, 16.934], [7.741, 2.01, 17.105], [3.857, 2.007, 17.106], [7.718, 4.603, 17.139], [3.876, 4.6, 17.149], [5.814, 3.296, 18.575], [1.918, 3.287, 18.586], [5.8, 5.895, 18.498], [1.914, 5.888, 18.573], [5.814, 0.729, 18.534], [1.916, 0.705, 18.48], [3.876, 4.602, 20.011], [7.714, 4.59, 20.011], [3.864, 7.158, 19.938], [7.709, 7.187, 19.968], [3.887, 2.012, 19.969], [7.742, 2.0, 20.076], [1.87, 5.899, 21.452], [5.789, 5.878, 21.442], [2.04, 0.742, 21.387], [5.713, 0.701, 21.485], [2.0, 3.337, 21.425], [5.789, 3.278, 21.449]]}, "structure_relaxed_in_r2scan": {"lattice_angstrom": [[7.738, 0.0, 0.0], [0.0, 7.738, 0.0], [0.471, 0.106, 37.967]], "species": ["Pd", "Pd", "Pd", "Pd", "Al", "Al", "Pd", "Pd", "Al", "Al", "Pd", "Pd", "Pd", "Pd", "Pd", "Pd", "P", "Pd", "Pd", "Pd", "P", "P", "P", "Pd", "Pd", "Al", "Al", "Al", "Al", "P", "P", "P", "P", "Al", "Al", "Al", "Al", "P", "P", "P", "P", "Al", "Al", "Al", "Al", "P", "P", "P", "P", "Al", "Al", "Al", "Al", "P", "P", "P", "P", "Al", "Al", "Al", "Al", "P", "P", "P", "P", "Al", "Al", "Al", "Al", "P", "P", "P", "P", "Al", "Al", "Al", "Al", "P", "P", "P", "P", "Al", "Al", "Al", "Al", "Pd", "P", "P", "P", "P", "Pd", "Pd", "Pd", "Pd", "Al", "Pd", "Pd", "Pd", "Pd", "Al", "Al", "Pd", "Al", "Pd", "Pd", "Pd", "Al", "Pd", "Pd", "Pd", "Pd", "Pd", "Pd", "Pd", "Pd", "Pd", "Pd", "Pd", "Pd", "Pd", "Pd", "Pd", "Pd", "Pd", "Pd", "Pd", "Pd", "Pd", "Pd", "Pd", "Pd"], "cartesian_positions_angstrom": [[7.384, 7.395, -15.091], [7.146, 4.531, -14.998], [3.336, 1.847, -14.91], [3.305, 6.761, -14.927], [5.823, 1.907, -14.417], [1.873, 4.523, -14.34], [0.606, 2.206, -14.258], [4.435, 4.269, -14.145], [5.526, 6.537, -13.921], [1.663, 0.136, -13.573], [0.226, 5.886, -12.768], [4.028, 0.405, -12.524], [6.839, 0.667, -12.479], [6.608, 3.384, -12.42], [2.604, 2.709, -12.369], [2.863, 5.634, -12.16], [4.472, 3.94, -11.865], [5.555, 5.941, -11.383], [1.364, 0.196, -11.006], [1.002, 4.063, -10.692], [7.521, 2.023, -10.542], [3.747, 1.69, -10.396], [-0.04, 6.128, -10.405], [3.736, 4.209, -9.678], [3.718, 7.08, -9.743], [5.728, 1.913, -9.017], [1.792, 1.961, -9.035], [1.827, 5.807, -8.904], [5.739, 5.85, -8.859], [5.82, 3.85, -7.578], [1.956, 3.848, -7.53], [1.912, 0.047, -7.539], [5.784, 0.054, -7.515], [3.899, 3.867, -6.155], [3.842, 0.011, -6.156], [0.001, 3.867, -6.161], [-0.008, 0.005, -6.15], [3.869, 5.804, -4.788], [3.869, 1.935, -4.788], [0.0, 5.804, -4.788], [0.0, 1.935, -4.788], [5.804, 1.935, -3.42], [5.804, 5.804, -3.42], [1.935, 1.935, -3.42], [1.935, 5.804, -3.42], [5.804, 3.869, -2.052], [5.804, 0.0, -2.052], [1.935, 3.869, -2.052], [1.935, 0.0, -2.052], [0.0, 0.0, -0.684], [0.0, 3.869, -0.684], [3.869, 0.0, -0.684], [3.869, 3.869, -0.684], [0.0, 1.935, 0.684], [0.0, 5.804, 0.684], [3.869, 1.935, 0.684], [3.869, 5.804, 0.684], [1.935, 5.804, 2.052], [1.935, 1.935, 2.052], [5.804, 5.804, 2.052], [5.804, 1.935, 2.052], [1.935, 0.0, 3.42], [1.935, 3.869, 3.42], [5.804, 0.0, 3.42], [5.804, 3.869, 3.42], [3.869, 3.869, 4.788], [3.869, 0.0, 4.788], [7.738, 3.869, 4.788], [7.738, 0.0, 4.788], [3.89, 5.801, 6.154], [3.895, 1.936, 6.157], [7.719, 5.8, 6.156], [7.714, 1.936, 6.158], [1.936, 5.755, 7.482], [1.936, 1.976, 7.475], [5.804, 5.8, 7.572], [5.803, 1.928, 7.587], [1.939, 7.734, 8.767], [1.934, 3.862, 8.884], [5.801, 3.875, 8.942], [5.804, 7.722, 8.959], [7.741, 3.888, 10.311], [3.703, 7.725, 10.268], [3.862, 3.878, 10.316], [0.171, 7.736, 10.26], [5.809, 0.24, 11.498], [7.743, 1.95, 11.662], [3.871, 1.938, 11.671], [3.753, 5.82, 11.751], [0.11, 5.834, 11.74], [1.925, 4.27, 12.238], [5.804, 5.447, 12.806], [1.932, 1.47, 12.897], [5.808, 2.588, 13.002], [1.928, 6.623, 13.403], [4.164, 7.626, 13.697], [7.436, 7.63, 13.707], [0.214, 4.942, 14.385], [3.648, 4.938, 14.378], [3.834, 2.266, 14.579], [0.028, 2.263, 14.589], [1.94, 0.538, 15.467], [5.79, 6.077, 15.497], [5.799, 3.58, 15.582], [5.795, 0.894, 15.614], [1.933, 3.307, 15.72], [1.942, 5.843, 16.112], [7.655, 7.152, 16.909], [3.949, 7.162, 16.941], [7.748, 2.004, 17.113], [3.862, 2.01, 17.118], [7.706, 4.606, 17.154], [3.897, 4.608, 17.16], [5.821, 3.291, 18.568], [1.921, 3.288, 18.59], [5.804, 5.9, 18.543], [1.915, 5.89, 18.575], [5.823, 0.725, 18.542], [1.914, 0.708, 18.502], [3.877, 4.612, 20.024], [7.718, 4.588, 20.034], [3.863, 7.163, 19.976], [7.714, 7.189, 20.008], [3.892, 2.023, 19.977], [7.74, 2.004, 20.093], [1.879, 5.896, 21.466], [5.796, 5.883, 21.479], [2.046, 0.755, 21.418], [5.719, 0.707, 21.51], [2.008, 3.34, 21.446], [5.78, 3.289, 21.451]]}}, {"contact_face": "(111)", "contact_strains_percent": [-1.0, -4.7], "area_angstrom2": 74.9, "formula": "Al45P44Pd70", "electron_barrier_eV": 0.9, "hole_barrier_eV": 1.36, "interface_energy_J_per_m2": -1.33, "rough_electron_barriers_at_the_semiconductors_upper_and_lower_faces_from_the_field_in_its_middle_eV": [1.13, 0.67], "depth_of_the_deepest_atom_whose_bonding_differs_from_the_bulks_angstrom": 5.5, "k_mesh": [6, 2, 1], "largest_force_eV_per_angstrom": 0.102, "relaxation_settled": true, "thickest_mixed_layer_angstrom": 3.6, "contact_atoms": 70, "contact_atoms_over_3.6_angstrom_from_the_semiconductors": 22, "structure_from_the_learned_potential": {"lattice_angstrom": [[3.869, 3.869, 0.0], [-11.608, 7.738, 0.0], [-0.09, 2.017, 37.015]], "species": ["Pd", "Pd", "Pd", "Pd", "Pd", "Pd", "Pd", "Pd", "Pd", "Pd", "P", "P", "P", "P", "Pd", "Pd", "Pd", "Pd", "Pd", "Pd", "Pd", "Pd", "Pd", "Pd", "Pd", "Al", "Al", "Al", "Al", "Al", "Pd", "Pd", "Pd", "P", "P", "P", "P", "P", "Al", "Al", "Al", "Al", "Al", "P", "P", "P", "P", "P", "Al", "Al", "Al", "Al", "Al", "P", "P", "P", "P", "P", "Al", "Al", "Al", "Al", "Al", "P", "P", "P", "P", "P", "Al", "Al", "Al", "Al", "Al", "P", "P", "P", "P", "P", "Al", "Al", "Al", "Al", "Al", "P", "P", "P", "P", "P", "Al", "Al", "Al", "Al", "Al", "P", "P", "P", "P", "P", "Al", "Al", "Al", "Al", "Al", "P", "P", "P", "P", "P", "Pd", "Pd", "Pd", "Pd", "Pd", "Pd", "Pd", "Pd", "Pd", "Pd", "Pd", "Pd", "Al", "Al", "Al", "Al", "Al", "Pd", "Pd", "Pd", "Pd", "Pd", "Pd", "Pd", "Pd", "Pd", "Pd", "Pd", "Pd", "Pd", "Pd", "Pd", "Pd", "Pd", "Pd", "Pd", "Pd", "Pd", "Pd", "Pd", "Pd", "Pd", "Pd", "Pd", "Pd", "Pd", "Pd", "Pd", "Pd", "Pd", "Pd"], "cartesian_positions_angstrom": [[-6.28, 7.414, -13.737], [-1.665, 4.77, -13.558], [-7.1, 10.022, -13.764], [-5.626, 4.672, -13.555], [-3.127, 2.252, -13.255], [-0.419, 1.982, -13.609], [1.934, 3.406, -13.677], [-9.263, 8.314, -13.611], [-3.67, 6.653, -13.408], [-4.441, 9.414, -13.525], [-3.69, 4.372, -12.497], [0.038, 0.099, -12.421], [0.097, 3.974, -12.347], [-7.703, 7.313, -12.036], [-1.321, 6.763, -11.364], [-6.845, 5.292, -11.15], [-5.625, 8.036, -11.102], [1.992, 4.361, -11.057], [-1.876, 3.808, -10.993], [-8.149, 9.502, -11.05], [-9.782, 7.215, -11.077], [0.39, 2.058, -10.9], [-3.927, 5.873, -10.765], [-7.784, 7.179, -9.166], [0.054, 4.374, -9.053], [-6.118, 9.517, -9.102], [-2.08, 5.847, -9.086], [-5.638, 5.782, -9.0], [-1.638, 2.055, -9.065], [-9.62, 9.669, -9.008], [-7.74, 11.562, -8.987], [-3.798, 3.525, -8.987], [-3.944, 7.961, -8.83], [-9.629, 7.735, -7.561], [1.923, 3.87, -7.524], [-5.939, 7.725, -7.495], [-1.895, 7.75, -7.513], [-1.878, 3.926, -7.507], [-11.593, 7.738, -6.164], [-3.892, 7.744, -6.163], [-7.794, 7.729, -6.096], [0.02, 3.878, -6.126], [-3.84, 3.861, -6.144], [0.0, 1.935, -4.788], [-7.738, 5.804, -4.788], [-7.738, 9.673, -4.788], [0.0, 5.804, -4.788], [-3.869, 5.804, -4.788], [-5.804, 9.673, -3.42], [-1.935, 5.804, -3.42], [-5.804, 5.804, -3.42], [-9.673, 9.673, -3.42], [-1.935, 1.935, -3.42], [-9.673, 7.738, -2.052], [-5.804, 3.869, -2.052], [-5.804, 7.738, -2.052], [1.935, 3.869, -2.052], [-1.935, 3.869, -2.052], [-3.869, 7.738, -0.684], [0.0, 3.869, -0.684], [-3.869, 3.869, -0.684], [-7.738, 7.738, -0.684], [0.0, 0.0, -0.684], [-7.738, 5.804, 0.684], [0.0, 5.804, 0.684], [-3.869, 5.804, 0.684], [-7.738, 9.673, 0.684], [0.0, 1.935, 0.684], [-1.935, 5.804, 2.052], [-9.673, 9.673, 2.052], [-1.935, 1.935, 2.052], [-5.804, 5.804, 2.052], [-5.804, 9.673, 2.052], [-5.804, 3.869, 3.42], [1.935, 3.869, 3.42], [-1.935, 3.869, 3.42], [-5.804, 7.738, 3.42], [-9.673, 7.738, 3.42], [0.0, 3.869, 4.788], [-7.738, 7.738, 4.788], [0.0, 0.0, 4.788], [-3.869, 3.869, 4.788], [-3.869, 7.738, 4.788], [0.02, 5.792, 6.156], [-7.748, 9.677, 6.185], [0.016, 1.929, 6.175], [-3.876, 5.804, 6.133], [-7.76, 5.817, 6.158], [-1.938, 5.769, 7.476], [-5.809, 5.844, 7.488], [-1.918, 1.901, 7.538], [-5.811, 9.709, 7.558], [1.933, 1.929, 7.586], [-5.799, 3.866, 8.773], [-1.954, 3.853, 8.878], [-5.77, 7.752, 8.899], [-9.675, 7.742, 8.996], [1.928, 3.873, 8.97], [-3.938, 3.836, 10.217], [-3.775, 7.711, 10.238], [-7.686, 7.687, 10.324], [-0.05, 3.949, 10.322], [-7.754, 11.582, 10.409], [-3.852, 5.778, 11.705], [-0.523, 5.921, 11.77], [-7.447, 5.708, 11.734], [-0.163, 2.049, 11.724], [-7.668, 9.585, 11.77], [-5.644, 7.285, 12.161], [-2.176, 4.226, 12.346], [-5.598, 4.23, 12.443], [1.578, 5.123, 12.332], [-9.711, 9.835, 12.786], [-9.471, 6.034, 12.76], [3.928, 3.947, 13.224], [-3.528, 6.308, 13.978], [-0.397, 2.81, 13.987], [-0.422, 6.057, 14.107], [-7.135, 6.032, 14.162], [-7.688, 9.085, 14.381], [-5.364, 8.035, 14.639], [1.779, 4.06, 14.639], [-2.322, 4.118, 14.918], [-5.606, 4.164, 14.96], [-9.667, 7.439, 14.862], [1.451, 1.871, 16.013], [3.626, 3.603, 16.198], [-0.026, 4.416, 16.297], [-5.268, 6.231, 16.378], [-2.45, 5.889, 16.564], [-1.648, 2.121, 16.289], [-3.583, 8.386, 16.5], [-4.016, 3.545, 16.645], [-7.87, 7.324, 16.487], [-6.082, 9.393, 16.544], [-3.422, 4.562, 19.012], [-0.924, 3.896, 18.693], [-1.465, 6.481, 18.99], [-2.833, 1.96, 18.684], [-0.207, 1.345, 18.487], [-9.246, 8.438, 18.53], [-6.622, 7.777, 18.819], [1.702, 3.298, 18.403], [-7.331, 10.364, 18.717], [-8.552, 5.848, 18.811], [-5.988, 5.18, 18.812], [-4.058, 7.095, 18.807], [-3.882, 3.064, 21.333], [-1.309, 2.488, 20.949], [-1.971, 5.028, 21.285], [0.608, 4.401, 20.958], [3.124, 3.776, 20.913], [-9.754, 7.013, 21.024], [-7.186, 6.331, 21.204], [1.217, 1.84, 20.855], [-7.847, 8.925, 21.048], [-5.23, 8.247, 21.133], [-2.663, 7.64, 21.15], [-4.562, 5.648, 21.277]]}, "structure_relaxed_in_r2scan": {"lattice_angstrom": [[3.869, 3.869, 0.0], [-11.608, 7.738, 0.0], [-0.064, 2.008, 37.043]], "species": ["Pd", "Pd", "Pd", "Pd", "Pd", "Pd", "Pd", "Pd", "Pd", "Pd", "P", "P", "P", "P", "Pd", "Pd", "Pd", "Pd", "Pd", "Pd", "Pd", "Pd", "Pd", "Pd", "Pd", "Al", "Al", "Al", "Al", "Al", "Pd", "Pd", "Pd", "P", "P", "P", "P", "P", "Al", "Al", "Al", "Al", "Al", "P", "P", "P", "P", "P", "Al", "Al", "Al", "Al", "Al", "P", "P", "P", "P", "P", "Al", "Al", "Al", "Al", "Al", "P", "P", "P", "P", "P", "Al", "Al", "Al", "Al", "Al", "P", "P", "P", "P", "P", "Al", "Al", "Al", "Al", "Al", "P", "P", "P", "P", "P", "Al", "Al", "Al", "Al", "Al", "P", "P", "P", "P", "P", "Al", "Al", "Al", "Al", "Al", "P", "P", "P", "P", "P", "Pd", "Pd", "Pd", "Pd", "Pd", "Pd", "Pd", "Pd", "Pd", "Pd", "Pd", "Pd", "Al", "Al", "Al", "Al", "Al", "Pd", "Pd", "Pd", "Pd", "Pd", "Pd", "Pd", "Pd", "Pd", "Pd", "Pd", "Pd", "Pd", "Pd", "Pd", "Pd", "Pd", "Pd", "Pd", "Pd", "Pd", "Pd", "Pd", "Pd", "Pd", "Pd", "Pd", "Pd", "Pd", "Pd", "Pd", "Pd", "Pd", "Pd"], "cartesian_positions_angstrom": [[-6.313, 7.453, -13.729], [-1.7, 4.742, -13.585], [-7.106, 10.07, -13.832], [-5.609, 4.715, -13.557], [-3.154, 2.214, -13.255], [-0.458, 1.98, -13.636], [1.912, 3.394, -13.696], [-9.259, 8.326, -13.611], [-3.658, 6.676, -13.38], [-4.452, 9.438, -13.509], [-3.701, 4.343, -12.479], [0.024, 0.095, -12.448], [0.076, 3.943, -12.36], [-7.692, 7.301, -12.002], [-1.384, 6.789, -11.412], [-6.865, 5.3, -11.139], [-5.642, 8.039, -11.069], [1.98, 4.282, -11.036], [-1.866, 3.804, -10.998], [-8.171, 9.496, -11.086], [-9.797, 7.184, -11.087], [0.363, 2.006, -10.925], [-3.944, 5.848, -10.757], [-7.807, 7.18, -9.209], [0.066, 4.291, -9.067], [-6.084, 9.521, -9.078], [-2.061, 5.824, -9.102], [-5.662, 5.797, -8.984], [-1.664, 2.04, -9.08], [-9.641, 9.698, -9.027], [-7.746, 11.514, -9.01], [-3.813, 3.437, -9.07], [-3.918, 7.886, -8.848], [-9.624, 7.781, -7.562], [1.94, 3.889, -7.501], [-5.937, 7.746, -7.481], [-1.872, 7.768, -7.512], [-1.909, 3.93, -7.51], [-11.58, 7.737, -6.164], [-3.88, 7.739, -6.176], [-7.793, 7.732, -6.094], [0.008, 3.876, -6.14], [-3.84, 3.862, -6.135], [0.0, 1.935, -4.788], [-7.738, 5.804, -4.788], [-7.738, 9.673, -4.788], [0.0, 5.804, -4.788], [-3.869, 5.804, -4.788], [-5.804, 9.673, -3.42], [-1.935, 5.804, -3.42], [-5.804, 5.804, -3.42], [-9.673, 9.673, -3.42], [-1.935, 1.935, -3.42], [-9.673, 7.738, -2.052], [-5.804, 3.869, -2.052], [-5.804, 7.738, -2.052], [1.935, 3.869, -2.052], [-1.935, 3.869, -2.052], [-3.869, 7.738, -0.684], [0.0, 3.869, -0.684], [-3.869, 3.869, -0.684], [-7.738, 7.738, -0.684], [0.0, 0.0, -0.684], [-7.738, 5.804, 0.684], [0.0, 5.804, 0.684], [-3.869, 5.804, 0.684], [-7.738, 9.673, 0.684], [0.0, 1.935, 0.684], [-1.935, 5.804, 2.052], [-9.673, 9.673, 2.052], [-1.935, 1.935, 2.052], [-5.804, 5.804, 2.052], [-5.804, 9.673, 2.052], [-5.804, 3.869, 3.42], [1.935, 3.869, 3.42], [-1.935, 3.869, 3.42], [-5.804, 7.738, 3.42], [-9.673, 7.738, 3.42], [0.0, 3.869, 4.788], [-7.738, 7.738, 4.788], [0.0, 0.0, 4.788], [-3.869, 3.869, 4.788], [-3.869, 7.738, 4.788], [0.002, 5.796, 6.15], [-7.746, 9.68, 6.169], [0.007, 1.931, 6.169], [-3.877, 5.802, 6.135], [-7.751, 5.814, 6.143], [-1.947, 5.776, 7.494], [-5.813, 5.833, 7.493], [-1.937, 1.922, 7.531], [-5.804, 9.7, 7.533], [1.935, 1.942, 7.568], [-5.82, 3.869, 8.798], [-1.963, 3.856, 8.896], [-5.772, 7.756, 8.88], [-9.64, 7.742, 8.943], [1.898, 3.887, 8.943], [-3.951, 3.864, 10.231], [-3.815, 7.737, 10.261], [-7.673, 7.703, 10.319], [-0.056, 3.934, 10.348], [-7.736, 11.627, 10.293], [-3.839, 5.789, 11.694], [-0.496, 5.913, 11.752], [-7.517, 5.734, 11.702], [-0.064, 1.977, 11.678], [-7.714, 9.684, 11.636], [-5.668, 7.126, 12.264], [-2.161, 4.281, 12.404], [-5.547, 4.216, 12.49], [1.622, 5.266, 12.432], [-9.654, 9.736, 12.857], [-9.558, 5.909, 12.766], [3.918, 3.922, 13.311], [-3.518, 6.318, 14.013], [-0.357, 2.822, 13.983], [-0.5, 5.982, 14.127], [-7.221, 5.966, 14.185], [-7.692, 9.061, 14.505], [-5.387, 7.982, 14.683], [1.798, 4.043, 14.657], [-2.277, 4.091, 14.947], [-5.606, 4.142, 14.987], [-9.654, 7.351, 14.884], [1.454, 1.823, 15.995], [3.628, 3.558, 16.238], [0.021, 4.375, 16.317], [-5.257, 6.181, 16.393], [-2.409, 5.871, 16.572], [-1.607, 2.094, 16.297], [-3.578, 8.358, 16.528], [-3.97, 3.515, 16.629], [-7.866, 7.292, 16.55], [-6.064, 9.348, 16.614], [-3.411, 4.582, 18.994], [-0.909, 3.911, 18.712], [-1.453, 6.507, 18.983], [-2.816, 1.962, 18.704], [-0.187, 1.357, 18.503], [-9.236, 8.45, 18.566], [-6.623, 7.794, 18.88], [1.723, 3.297, 18.389], [-7.318, 10.382, 18.752], [-8.54, 5.86, 18.857], [-5.99, 5.202, 18.84], [-4.061, 7.106, 18.83], [-3.892, 3.104, 21.321], [-1.311, 2.524, 20.979], [-1.977, 5.065, 21.281], [0.611, 4.428, 20.984], [3.122, 3.805, 20.925], [-9.745, 7.031, 21.047], [-7.179, 6.349, 21.257], [1.228, 1.866, 20.862], [-7.838, 8.945, 21.077], [-5.215, 8.267, 21.18], [-2.656, 7.667, 21.169], [-4.558, 5.671, 21.28]]}}], "notes_on_the_results": {"notes": ["in all of its cells the two crystals have mixed, so the interface isn't abrupt: the barrier there is that of the mixed layer found, and not of the contact's own crystal and face, and the interface energy includes the heat of that reaction, as far as this thin cell and short search let it go", "the search could add or remove atoms at the chemical potentials given, as if from a reservoir, and the interface energy includes what that gained; had the two crystals been their only source, with pure elements left over, the same cells would give −0.98 J/m², or less if those elements reacted in turn"]}, "run_times": ["structure search with the learned potential PET-MAD, 6 runs (97 to 163 atoms): 348 to 1,120 s each on 16 vCPUs (AMD EPYC, Intel Xeon).", "r²SCAN relaxation in our DFT code, 4 runs (97 to 163 atoms): 75 to 603 s each on 16 vCPUs (AMD EPYC).", "r²SCAN single point in our DFT code (163 atoms): 892 s on 16 vCPUs (AMD EPYC).", "r²SCAN single point in our DFT code, 3 runs (97 to 159 atoms): 134 to 331 s each on 16 vCPUs (AMD EPYC, Intel Xeon)."]}